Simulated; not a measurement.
{"formula": "Mg2FeNbO6", "space_group": "R3", "property": "surface energy and band edges", "of": {"face": "(1 0 -1 4)", "terminations": ["half a plane of O, with 2 O at 0.89 Å and FeNb at 1.19 Å beneath it as cut", "half a plane of O, with 2 O at 0.74 Å and 2 Mg at 1.10 Å beneath it as cut"]}, "method": {"name": "r²SCAN+U (U = 2.5 eV on Fe) on a slab", "program": "dft"}, "notes": ["The cut leaves half of one plane on each side, and a face that ends in a whole plane can have very different values.", "The cut breaks 10.3 Mg–O (2.06 to 2.18 Å), 7.8 Fe–O (1.93 to 2.19 Å) and 2.6 Nb–O (2.10 Å) bonds per nm², for the two new faces together.", "The slab's two sides differ, so its energy and stress are their means, and any pair of numbers is in the order of the terminations.", "With a U, the d or f electrons at a face may have several states, and no other was sought.", "The slab is bare and stoichiometric. A learned potential (PET-OMat) chose its cut.", "The remaining notes are on the crystal's structure and ground state.", "In our tests on oxides, the gap in r²SCAN with a U missed measured ones by 0.5 eV on average, and was about as often too wide as too narrow.", "r²SCAN+U can choose the wrong magnetic order, or give one to a crystal that really has none."], "caution": "Some of these results are doubtful; see the notes after them.", "structure": {"cell": {"a": 5.14, "c": 13.893}, "sites": [["Mg", "3a", 0, 0, 0], ["Mg", "3a", 0, 0, 0.4965], ["Fe", "3a", 0, 0, 0.7126], ["Nb", "3a", 0, 0, 0.2086], ["O", "9b", 0.0366, 0.3481, 0.2705], ["O", "9b", 0.0411, 0.6827, 0.7724]], "relaxed_in": "r²SCAN+U (U = 2.5 eV on Fe)", "starting_structure": "a calculated one from the Alexandria database", "slab": {"atoms": 120, "thickness_A": 16.4, "surface_cell": {"a": 5.14, "b": 15.06, "gamma": 90.0}}}, "values": {"mean_surface_energy_J_per_m2": null, "ionisation_energy_eV": null, "electron_affinity_eV": null}, "ground_state": {"method": "r²SCAN+U", "program": "dft", "energy_above_hull_meV_per_atom": 33, "magnetic_order": "antiferromagnetic"}, "notes_on_the_results": {"notes": ["As cut, the slab has an electric field inside, from a polar cut or from charge that passes between its sides, and it wasn't relaxed. Another termination of this face needn't have one. Such a field tilts a slab's levels, and makes its energy depend on its thickness. So its figures are unreliable, and none is given as a value."], "on_the_method": {"known_error": "None applies, since it gives no value."}}, "run_times": {"this_property": ["The learned potential PET-OMat, first guess at the structure, which DFT may not use (20 atoms): 8 s on 4 vCPUs (AMD EPYC).", "The learned potential PET-OMat, screening and relaxations of candidate slabs, 8 runs: from 9 s (at most 96 atoms) to 8.7 min (at most 200 atoms, 7 faces) on 16 vCPUs (AMD EPYC), summing to 25 min.", "r²SCAN+U single point, 21 runs (spin-polarised): from 8 s (20 atoms, 90 k-points) to 23 min (100 atoms, 55 k-points, cell with vacuum) on 16 vCPUs, summing to 94 min.", "r²SCAN+U single point, 3 runs (20 atoms, spin-polarised): from 28 s (48 k-points) to 74 s (56 k-points) on 4 vCPUs (Intel Xeon), summing to 2.4 min.", "r²SCAN+U single point (160 atoms, 44 k-points, spin-polarised, cell with vacuum): 27 min on 32 vCPUs (Intel Xeon).", "r²SCAN+U relaxation in a fixed cell, 2 runs (4 k-points, spin-polarised, cell with vacuum): 2.3 min (80 atoms, 6 steps) and 2.7 min (120 atoms, 8 steps) on 16 vCPUs (Intel Xeon).", "r²SCAN+U single point with band energies (120 atoms, 9 k-points, bands at 17 k-points, spin-polarised, cell with vacuum): 7.3 min on 16 vCPUs (Intel Xeon).", "r²SCAN+U single point with band energies (20 atoms, 32 k-points, bands at 1 k-point, spin-polarised): 12 s on 4 vCPUs (Intel Xeon).", "HSE06 single point with band energies (20 atoms, 32 k-points, bands at 5 k-points, spin-polarised): 2.1 min on 16 vCPUs (AMD EPYC).", "HSE06 single point (80 atoms, 4 k-points, spin-polarised, cell with vacuum): 7.2 min on 16 vCPUs (Intel Xeon).", "Together these used 52 vCPU-hours.", "These runs were for 7 cuts of its faces together."]}}